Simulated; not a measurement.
{"property": "adsorption energy", "adsorbate": "OH", "adsorbate_name": "hydroxyl radical", "adsorbate_formula": "HO", "surface": "bare anatase TiO₂(101)", "series": ["Adsorption of OHx on bare anatase TiO₂(101), changing the number of H", "Adsorption of the radicals CH3, NH2, OH and F on bare anatase TiO₂(101), changing the element", "Adsorption of OH on bare oxides, changing the oxide", "Adsorption of OH on bare TiO₂ and SrTiO₃, changing the form and face"], "definition": "The energy of the slab with one adsorbate, less those of the relaxed clean slab and the free adsorbate, so that a negative one means binding. It has no zero-point, thermal or spin–orbit term.", "method": "Plane-wave PAW DFT, with a dipole correction and Gaussian smearing of 0.01 eV, extrapolated to none. r²SCAN+rVV10 relaxed the slabs at a cutoff of 570 eV with the Γ point. rev-vdW-DF2, RPBE-D3, HSE06-D3 and ωB97M-V are self-consistent single points on those structures, at 510 eV (570 for ωB97M-V). D3 is the dftd3 library's, with zero damping for RPBE and Becke–Johnson damping for HSE06. The free adsorbate is in a box, at Γ. The DFT code's cutoffs are the middle of a smooth edge, and its single points have its search for lower electronic states. Its runs with the adsorbate are spin-polarised, with the total moment held.", "slab": "The slab was cut from the bulk crystal, with 4 corrugated layers, of which the lowest is held. Its back is bare and relaxed. Its cell has 96 O and 48 Ti, and one adsorbate on one side, which is 0.86 per nm².", "search": "The learned potential PET-MAD with D3 proposed poses from 80 starts and 24 further moves. DFT took a few steps in 7 trials, and went on to relax 3. The search was for the whole molecule, and didn't look for its reactions, whose products may lie much lower. Starts were put in contact, so a barrier may lie between the gas and a structure here.", "known_errors": "Against 25 measured energies of small molecules on bare MgO, TiO₂ and ZnO, r²SCAN+rVV10 passed our check. It missed them by 0.12 eV on average (20% of their mean), always binding too strongly, and changes between like cases by 0.08 eV (23%). The other methods' errors in the energies were 9% in rev-vdW-DF2, 17% in RPBE-D3, 24% in HSE06-D3 and 19% in ωB97M-V. None of those adsorbates was a radical or a reactive fragment, so this case counts as unchecked. In 76 adsorptions of molecules on silicon and, less often, its oxide and nitride, mostly weak ones, the mean differences from our values corrected to CCSD(T) were 8% (0.05 eV) for r²SCAN+rVV10, 10% for rev-vdW-DF2, 12% for ωB97M-V, 15% for RPBE-D3 and 17% for HSE06-D3. In 70 random cases, two searches that were at least as thorough as this one differed by over 0.05 eV in five (by up to 1.2 eV, or about 50%), and in a sixth only one of them found a minimum with the molecule whole. So a lower structure is missed in a few per cent or more. In 25 cases, 1.3 to 2 times the area moved the energy by 0.02 eV on average (1%), and 0.19 at most. In 27 cases on nine crystalline faces, a slab half as thick again moved it by 0.01 eV on average (1%) and 0.08 at most, but on rutile TiO₂(110) the thickness moved it by up to 0.3 eV (12%).", "adsorption_energy_eV": {"r²SCAN+rVV10": -0.92, "rev-vdW-DF2": -1.0, "RPBE-D3": -0.76, "HSE06-D3": -0.7, "ωB97M-V": -0.65}, "agreement": "The 5 functionals agree on the sign. They span 0.35 eV, or 38% of r²SCAN+rVV10's value.", "in_r²SCAN+rVV10": {"geometry": {"about": "A bond here is a distance within 0.4 Å of the sum of two covalent radii, or 0.3 Å with H.", "binding": "Its O is bonded to 1 Ti of the surface.", "bonds_to_the_surface": {"adsorbate O to surface Ti (which had bonds to 5 O)": {"ang": [2.1], "bond_index_ICOBI": [0.38]}}, "height_of_its_lowest_O_over_the_outermost_O_ang": 1.08, "its_most_changed_bonds_free_and_adsorbed_ang": {"O–H": [[0.973, 0.972]]}, "largest_move_in_the_slab_but_for_H_ang": {"Ti": 0.14}, "shortest_distance_to_its_periodic_images_ang": 9.51}, "parts_of_the_energy_eV": {"straining_the_slab": 0.2, "straining_the_adsorbate": 0.0, "joining_the_two_in_those_shapes": -1.12}, "rVV10's_term_within_the_whole_eV": -0.11, "bader_charges_e": {"net_on_the_adsorbate's_atoms": -0.16, "at_its_closest_bonds_before_and_after": {"adsorbate O": [-0.56, -0.76], "surface Ti (which had bonds to 5 O)": [2.29, 2.34]}}, "dipole_of_the_free_adsorbate_debye": 1.64, "shift_of_the_vacuum_level_on_adsorption_eV": -0.22, "moments_muB": {"free_adsorbate": 1.0, "clean_slab": 0.0, "slab_with_the_adsorbate": 1.0, "of_which_on_the_adsorbate_by_hirshfeld": 0.69, "largest_on_an_atom_of_the_slab": {"O": 0.28}}, "vibrations": {"about": "Harmonic and unscaled. The slab is fixed but for atoms bonded to the adsorbate (unless 6.5 or more times as heavy as their partner), so some modes are partly the slab's. The zero-point change is with all of it fixed. The adsorbed list has only modes with over 12% of their kinetic energy on the adsorbate. Modes against the surface are rough, and those under 100 cm⁻¹ aren't listed.", "free_per_cm": [3716], "adsorbed_per_cm": [3707, 675, 509, 416, 389, 269, 186, 139], "change_of_zero_point_energy_on_adsorption_eV": 0.11}, "other_relaxed_structures": [{"binding": "Its O is bonded to 2 Ti of the surface. It donates 1 hydrogen bond. Within the slab 2 Ti–O bonds opened and 1 Ti–O bond formed.", "closest_bonds": ["adsorbate O to surface Ti (which had bonds to 5 O), 1.97 Å", "adsorbate O to surface Ti (which had bonds to 6 O), 2.06 Å"], "energy_from_the_same_zero_eV": -0.74}], "structure": {"about": "In Å, from the slab's nearest atom, with z along the outward normal.", "cell_ang": [[11.325, 0.0, 0.0], [0.0, 10.247, 0.0], [0.0, 0.0, 30.0]], "adsorbate": ["O 0.71 -0.74 1.83", "H 1.10 0.02 2.29"], "nearest_atoms_of_the_slab": ["Ti 0.00 0.00 0.00", "O 1.97 -0.46 0.05", "O 0.01 1.67 0.78", "O 0.06 -1.93 -0.68", "O -1.85 -0.50 0.12", "Ti 1.94 -2.35 -0.68", "O 1.95 -3.51 0.73", "O 3.83 1.60 0.75", "Ti 3.88 0.01 -0.13", "O 0.07 0.96 -1.58"]}}, "orbital_levels_from_the_vacuum_eV": {"about": "A thin slab's edges differ from a thick crystal's, and may be those of either face. An empty level within 1.2 eV of the vacuum is left out.", "r²SCAN+rVV10": {"clean_slab_over_the_whole_zone": {"highest_filled": -7.73, "lowest_empty": -4.96}, "free_adsorbate": {"highest_filled": -7.69, "lowest_empty": -5.34}, "clean_slab_on_the_mesh": {"highest_filled": -7.85, "lowest_empty": -4.96}, "with_the_adsorbate_on_the_mesh": {"highest_filled": -7.63, "lowest_empty": -6.13, "shares_of_those_on_the_adsorbate": [0.0, 0.64]}}, "HSE06": {"clean_slab_over_the_whole_zone": {"highest_filled": -8.46, "lowest_empty": -4.55}, "free_adsorbate": {"highest_filled": -8.82, "lowest_empty": -4.72}, "clean_slab_on_the_mesh": {"highest_filled": -8.58, "lowest_empty": -4.55}, "with_the_adsorbate_on_the_mesh": {"highest_filled": -8.32, "lowest_empty": -5.61, "shares_of_those_on_the_adsorbate": [0.0, 0.66]}}}, "runs_below": "They are those on the slab with its adsorbate, and any that ran out of memory. The references' had like inputs, and are left out with their warnings. The first steps were stopped after six on purpose, which the DFT code can call a failure.", "run_times": ["search for poses with the learned potential PET-MAD-S 1.6.0 and D3 (146 atoms): 1,214 s on 16 vCPUs (AMD EPYC).", "r²SCAN+rVV10 first steps from several poses in the DFT code, 2 runs (146 atoms): 1,009 to 1,141 s each on 8 vCPUs (AMD EPYC).", "r²SCAN+rVV10 relaxation, 3 runs (146 atoms): 300 to 835 s each on 8 vCPUs (AMD EPYC).", "r²SCAN+rVV10 forces at displaced structures, for vibrations, in the DFT code (146 atoms): 1,331 s on 8 vCPUs (AMD EPYC).", "r²SCAN+rVV10 single point, 2 runs (146 atoms): 387 to 447 s each on 8 vCPUs (AMD EPYC).", "rev-vdW-DF2 and RPBE single points (146 atoms): 357 s on 8 vCPUs (AMD EPYC).", "HSE06 single point (146 atoms): 27 s on one H200.", "ωB97M-V single point (146 atoms): 85 s on one H100."]}